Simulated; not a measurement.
{"formula": "Mn4CrSe8", "space_group": "R-3m", "property": "magnetocrystalline anisotropy and orbital moments", "method": {"name": "r²SCAN with spin–orbit coupling, in the projected form, by second variation, summed by tetrahedra, without the spins' canting", "program": "dft", "known_error": "On 20 ferromagnetic metals in our tests, given their measured structures and orders, it had the measured easy direction for 16 and the anisotropy constant within a factor of two for 10, but another order can reverse its sign. r²SCAN has no unique form for spins that can tilt. On 60 random magnets with small cells, in the DFT code but with smearing, older PAW data and coarser k-meshes, the spin–orbit part in its multicollinear form, which we trust less, differed from the projected form's by a median of 21%, and had the other sign for 6."}, "notes": ["The anisotropy field is 2K/M, the magnetic hardness is √(K/μ₀M²), and the bound on the energy product is for a coercivity as large as that field.", "The anisotropy is for 0 K, and includes the dipolar energy. We haven't tested the orbital moments against measurements.", "An element's sites are numbered as they come in the structure.", "The remaining notes are on the crystal's structure and ground state.", "Without a U, r²SCAN can turn an insulating sulfide or selenide with moments into a metal, as r²SCAN did GaV₄S₈ in our tests, though most such metals had no gap in HSE06 either.", "r²SCAN can give a metal moments that are too large, or that the real one lacks, and can choose the wrong order."], "caution": "The crystal's structure or ground state is in some doubt; see the notes after the results.", "values": {"anisotropy_constant_MJ_per_m3": 0.063, "anisotropy_energy_meV_per_magnetic_atom": 0.022, "easy_axis": "c", "direction_is_clear_of_the_k_point_error": true, "anisotropy_field_T": 0.21, "magnetic_hardness_parameter": 0.37, "bound_on_the_energy_product_kJ_per_m3": 91, "spin_magnetisation_T": 0.75, "orbital_moments_μB": {"spins along c": {"Mn1": 0.016, "Mn2": 0.025, "Cr": -0.009, "Se1": 0.013, "Se2": 0.011}, "spins along a": {"Mn1": 0.015, "Mn2": 0.024, "Cr": -0.004, "Se1": 0.017, "Se2": 0.011}}}, "structure": {"cell": {"a": 7.297, "c": 18.141}, "sites": [["Mn", "3a", 0, 0, 0], ["Mn", "9e", 0.5, 0, 0], ["Cr", "3b", 0, 0, 0.5], ["Se", "6c", 0, 0, 0.2573], ["Se", "18h", 0.1608, 0.8392, 0.586]], "relaxed_in": "r²SCAN", "starting_structure": "a calculated one from the Alexandria database"}, "ground_state": {"method": "r²SCAN", "program": "dft", "energy_above_hull_meV_per_atom": 34, "magnetic_order": "ferromagnetic"}, "notes_on_the_results": {"notes": ["Spin–orbit coupling is added to the collinear state by second variation. In r²SCAN the spin moments within atomic spheres are Mn1 4.26, Mn2 3.57, Cr 3.22, Se1 −0.18, Se2 −0.12 μB. The magnetic atoms are taken to be those of Mn1, Mn2 and Cr.", "The easy axis is c. Spins at right angles to it, along a, cost 0.0219 meV per magnetic atom more, so K = 0.063 MJ/m³, to within about 0.014 from the k-points and how they are summed.", "In meV per magnetic atom, the energy along a less that along c is made of +0.051 from spin–orbit coupling in second variation with smearing, +0.000 from removing the smearing and −0.029 from the dipolar fields between the atoms (without a sample's shape). Half the change in each element's spin–orbit energy is Mn +0.018, Cr +0.003, Se +0.032. That splits what two elements cause together equally between them, and would add up to the first part if second order were exact.", "Orbital moments are means over a site's atoms, projected on orthogonalised (Löwdin) atomic orbitals, in second variation, and positive where parallel to the atom's spin.", "The dipolar part is summed over the spin density of the run without spin–orbit coupling. It leaves out each atom's field on itself, taking an atom to be all the points that lie nearest to it.", "In its projected form, r²SCAN sees the spin density only along the direction that is being tested, so a tilt of the spins away from that direction has no exchange field. Symmetry lets the spins cant when they lie along some of these directions. The projected form leaves out the energy of that canting, which can exceed the whole anisotropy, and reverse its sign.", "The finest k-mesh has 1,000 points. The directions' energies are summed on it by tetrahedra, which have no smearing but converge more slowly with the k-mesh. The density, the spin and orbital moments and the elements' shares have a Gaussian smearing of 0.1 eV. The PAW data and the cutoff, of 528 eV, are the defaults of the DFT code.", "The remaining notes are on the crystal's structure and ground state.", "The Mn ions lie on a symmetry axis and, by a rough count from the net moment, may have their d level partly filled, and no run started from a Jahn–Teller distortion that alternates from ion to ion. So r²SCAN could have missed a gap that needs such a distortion, or an order of the orbitals or charges."]}, "run_times": {"this_property": ["r²SCAN single point (13 atoms, 5×5×5 k-mesh, spin-polarised): 34 s on 4 vCPUs (Intel Xeon).", "NumPy and SciPy, dipolar sum over the spin density: 13 s on 4 vCPUs (Intel Xeon).", "r²SCAN single point with force-theorem magnetic anisotropy, continued from the converged state (13 atoms, 5×5×5 k-mesh, 10×10×10 k-mesh for the non-self-consistent bands, spin-polarised): 3.9 min on 4 vCPUs (Intel Xeon).", "Together these used 19 vCPU-minutes."]}}